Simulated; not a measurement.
{"formula": "Pr3Si2O7Cl3", "space_group": "P2_1", "property": "refractive index and optical absorption", "method": {"name": "r²SCAN by independent particles, moved to HSE06's gap, without excitons, local fields, phonons or spin–orbit coupling", "program": "our DFT code"}, "notes": ["The 4f electrons of Pr are held in the core, so every transition from or to them is missing, and the real crystal can absorb light below these onsets.", "The onsets share the error of HSE06's gap. In our tests on 19 crystals other than halides to which it gave over 6 eV, HSE06 missed the measured gap, mostly an edge of absorption, by 0.65 eV on average, and was usually too narrow.", "Coordinates of k are in the reciprocal axes of the conventional cell.", "The remaining notes are on the crystal's structure and ground state.", "Pr is calculated as trivalent, with its 4f electrons held in the core, so their moment and levels are left out. Its PAW file is pslibrary's, regenerated with an added f projector that was set by agreement with VASP.", "Pr's filled 4f level can really lie above the anions' bands, and narrow the gap greatly.", "The gap in r²SCAN is usually too narrow, unless a real 4f level lies inside it."], "structure": {"cell": {"a": 5.329, "b": 12.132, "c": 7.968, "beta": 110.73}, "sites": [["Pr", "2a", 0.1115, 0, 0.0802], ["Pr", "2a", 0.1755, 0.4775, 0.4697], ["Pr", "2a", 0.3562, 0.7539, 0.7977], ["Si", "2a", 0.2208, 0.1629, 0.4351], ["Si", "2a", 0.4303, 0.0507, 0.8166], ["O", "2a", 0.0445, 0.5943, 0.6925], ["O", "2a", 0.129, 0.289, 0.4026], ["O", "2a", 0.2238, 0.9479, 0.8035], ["O", "2a", 0.2559, 0.1224, 0.638], ["O", "2a", 0.2834, 0.5132, 0.1929], ["O", "2a", 0.4429, 0.112, -0.002], ["O", "2a", 0.47, 0.1253, 0.3759], ["Cl", "2a", 0.0152, 0.755, 0.0048], ["Cl", "2a", 0.2871, 0.8781, 0.4425], ["Cl", "2a", 0.3754, 0.3817, 0.8332]], "relaxed_in": "r²SCAN", "starting_structure": "a measured one from the Crystallography Open Database"}, "values": {"refractive_index_at_long_wavelengths": 1.86, "electronic_permittivity": 3.47, "refractive_index_at_589_nm": 1.89, "refractive_index_at_589_nm_by_polarisation": {"along b": 1.88, "nearly perpendicular to the ab plane": 1.89, "at 5° from a": 1.9}, "birefringence_at_long_wavelengths": 0.023, "birefringence_at_589_nm": 0.025, "abbe_number": 46, "onset_of_direct_absorption_at_1_per_μm_eV": 6.47, "onset_above_band_gap_eV": 0.13, "onset_of_direct_absorption_at_10_per_μm_eV": 6.86, "direct_absorption_at_589_nm_per_μm": 0, "efficiency_of_an_ideal_solar_cell_0.5_μm_thick_by_direct_absorption_percent": 0.0}, "ground_state": {"method": "r²SCAN", "program": "our DFT code", "energy_above_hull_meV_per_atom": 1, "magnetic_order_without_4f_moments": "none"}, "notes_on_the_results": {"notes": ["Every transition is moved up by 0.93 eV, which makes the least direct gap 6.41 eV, as in HSE06. The band gap in HSE06 is 6.34 eV, and without phonons nothing is absorbed between the two.", "The transition across r²SCAN's least direct gap, at a point near k = (0.04, 0, −0.3), is forbidden or nearly so: its Kane energy 2|p|²/m is under 0.01 eV. The first transition at that point whose mean Kane energy is 1 eV or more lies 1.03 eV higher.", "Some polarisation reaches 1 per μm at 6.44 eV, and at 6.63 eV all of them do, a spread of 0.18 eV. The first polarisation lies along b and the last at 17° from c, 90° apart.", "Up to 13 eV, the mean ε₂, smoothed, has a peak of 5.6 at 8.2 eV."], "on_the_method": {"known_error": "We have no test with 4f electrons held in the core, and in our tests on 54 other crystals with direct gaps over 1.2 eV, it missed the refractive index measured below the gap by 3% on average."}}, "run_times": {"this_property": ["Our DFT code, HSE06 single point with band energies (30 atoms, 12 k-points, bands at 9 k-points): 6.8 min on 16 vCPUs (AMD EPYC).", "Our DFT code, r²SCAN single point with independent-particle optics, 2 runs (30 atoms, 40 k-points): 33 s (1 k-point for the optics, 91 empty bands) and 8.4 min (129 empty bands) on 16 vCPUs (AMD EPYC).", "Together these used 4.2 vCPU-hours."]}}